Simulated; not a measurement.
{"formula": "FeS2", "space_group": "Pa-3", "property": "the elastic constants, and the bulk, shear and Young's moduli, in HSE06", "method": {"name": "small strains in HSE06, starting from the crystal as relaxed in HSE06", "program": "dft", "run_in": "HSE06", "as_run": ["The DFT code strained the relaxed crystal in HSE06. Its stresses are corrected for a coarse k-mesh by runs of r²SCAN."], "in_general": "The crystal is relaxed in HSE06, with D3 dispersion if its ground state is in HSE06+D3 or has layers, chains or molecules, and strained slightly along each independent direction, in its magnetic order. Each cell's atoms are relaxed on a coarse k-mesh, and r²SCAN's change of stress on a fine one corrects for that, except in magnetic, correlated or nearly gapless insulators. The moduli are Hill's means at 0 K. The DFT code relaxes the crystal and each strained cell's atoms, and gives the stresses. Our own scripts combine them and fit the constants."}, "notes": ["The DFT code strained the relaxed crystal in HSE06. Its stresses are corrected for a coarse k-mesh by runs of r²SCAN."], "values": {"bulk_modulus_in_HSE06_in_GPa": 133, "shear_modulus_in_HSE06_in_GPa": 139, "Young's_modulus_in_HSE06_in_GPa": 310}, "structure": {"cell": {"a": 5.422}, "sites": [["Fe", "4a", 0, 0, 0], ["S", "8c", 0.3885, 0.3885, 0.3885]], "relaxed_in": "HSE06", "starting_structure": "a measured one from the Crystallography Open Database"}, "notes_on_the_results": {"notes": ["Elastic constants in GPa (atoms relaxed under strains of about 1%): C₁₁ = 368, C₁₂ = 15.0, C₄₄ = 119.", "A polycrystal, by Hill's mean: bulk modulus 133 GPa, shear modulus 139 GPa, Young's modulus 310 GPa, Poisson's ratio 0.11.", "Held at HSE06's lattice and not its own, and with its atoms relaxed, r²SCAN gives a bulk modulus of 148 GPa and a shear modulus of 141 GPa."]}, "run_times": {"this_calculation": ["r²SCAN relaxation in a fixed cell for the elastic constants (12 atoms, 108 k-points, 4 steps): 18 s on 4 vCPUs (Intel Xeon).", "r²SCAN relaxation in a fixed cell for the elastic constants, 2 runs (12 atoms, 108 k-points, 5 steps): 16 to 37 s each on 16 vCPUs (Intel Xeon).", "HSE06 relaxation in a fixed cell for the elastic constants, 2 runs (12 atoms, 32 k-points, 4 steps): 2.2 to 3.4 min each on 16 vCPUs (Intel Xeon).", "r²SCAN single point for the elastic constants, 4 runs (12 atoms): from 11 s (32 k-points) to 26 s (108 k-points) on 4 vCPUs (Intel Xeon), summing to 61 s.", "Together these used 1.8 vCPU-hours."]}}